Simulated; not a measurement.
{"formula": "Ac3Pa2N5S2", "space_group": "I4/mmm", "property": "relaxed structure and formation energy", "method": {"name": "r²SCAN", "program": "dft", "known_error": "On compounds of Pa to Cm in our tests, with or without rVV10, it missed over 50 measured formation enthalpies by 0.07 to 0.08 eV per atom and 147 volumes by 2.2% on average."}, "notes": ["A learned potential took the relaxation's first steps, and DFT finished it. No distortion of lower symmetry was looked for, except any that an order of spins or orbitals brings, so the crystal may be unstable against one.", "The values with spin–orbit coupling rest on a further run, with no atom moved. All the others leave it out. With Pa to Cm we haven't tested the coupling's effect on the formation energy against measurement, and it can differ much between functionals and between programs.", "The hull is built from a list of measured and predicted phases of these elements, in the same method. Most of those were relaxed by a learned potential and then loosely by DFT, which in a few left the potential's cell as it was.", "In our tests the cohesive energies of Th to Cm missed by up to 1 eV per atom.", "A label such as Ac1 counts that element's sites, in the structure's order.", "Our list of phases has no other structure of this formula, so none was compared.", "Few compounds of Pa have been made, so a missing competing phase is likelier than usual.", "Actinium and protactinium have no stable isotopes, so this crystal is radioactive.", "The gap in r²SCAN is typically 20 to 30% too narrow, by our tests.", "With spin–orbit coupling a gap in r²SCAN is usually too narrow, so it needn't be nearer the real one than the gap without."], "values": {"formation_energy_eV_per_atom": -1.974, "energy_above_hull_meV_per_atom": 33, "cohesive_energy_eV_per_atom": 6.41, "band_gap_eV": 1.21, "gap_is_direct": true, "least_direct_gap_eV": 1.21, "density_g_per_cm3": 8.78, "volume_Å3_per_atom": 20.13, "magnetic_order": "none", "formation_energy_with_spin_orbit_eV_per_atom": -1.984, "band_gap_with_spin_orbit_eV": 0.73, "least_direct_gap_with_spin_orbit_eV": 0.73, "dimensions_of_bonding": 3, "is_polar": false, "nearest_neighbours_Å": {"Pa–N": 2.22, "Ac–N": 2.85, "Pa–S": 2.87}, "neighbours": {"Ac1": "12 N (4 at 3.12 and 8 at 3.28 Å) [AcN₁₂ cuboctahedron]", "Ac2": "4 N at 2.85 Å and 5 S (1 at 3.08 and 4 at 3.24 Å)", "Pa": "5 N at 2.22 Å and 1 S at 2.87 Å [PaN₅S octahedron, angles 85 to 95°]", "N1": "2 Pa at 2.22 Å (180° apart) and 4 Ac at 3.12 Å", "N2": "2 Pa at 2.22 Å (169° apart) and 4 Ac (2 at 2.85 and 2 at 3.28 Å)", "S": "1 Pa at 2.87 Å and 5 Ac (1 at 3.08 and 4 at 3.24 Å)"}, "shortest_distances_of_other_pairs_Å": {"Ac–Pa": 3.72}, "lowest_mixture_of_other_formulas": [{"formula": "AcPa3N6", "space_group": "P2_1/m", "share_of_atoms": 0.556, "formation_energy_eV_per_atom": -1.858, "structure_is_from": "Alexandria"}, {"formula": "Ac4N2S3", "space_group": "Pnnm", "share_of_atoms": 0.25, "formation_energy_eV_per_atom": -2.115, "structure_is_by_analogy": true}, {"formula": "Ac3NS3", "space_group": "Pnma", "share_of_atoms": 0.194, "formation_energy_eV_per_atom": -2.293, "structure_is_by_analogy": true}], "energy_above_that_mixture_meV_per_atom": 33}, "structure": {"cell": {"a": 4.415, "c": 24.79}, "sites": [["Ac", "2a", 0, 0, 0], ["Ac", "4e", 0, 0, 0.1707], ["Pa", "4e", 0, 0, 0.4106], ["N", "2b", 0, 0, 0.5], ["N", "8g", 0, 0.5, 0.0977], ["S", "4e", 0, 0, 0.295]], "relaxed_in": "r²SCAN", "before_relaxation": {"source": "a calculated one from the Alexandria database", "space_group": "I4/mmm", "cell": {"a": 4.421, "c": 24.841}, "sites": [["Ac", "2a", 0, 0, 0], ["Ac", "4e", 0, 0, 0.1711], ["Pa", "4e", 0, 0, 0.4102], ["N", "2b", 0, 0, 0.5], ["N", "8g", 0, 0.5, 0.0987], ["S", "4e", 0, 0, 0.2949]]}}, "notes_on_the_results": {"notes": ["Through its 12 N, Ac1 shares faces with 6 Ac and 8 Pa, and corners with 12 Ac. Through its 4 N and 5 S, Ac2 shares faces with 5 Ac and 4 Pa, edges with 4 Ac, and corners with 8 Ac and 1 Pa. Through its 5 N and 1 S, Pa shares faces with 8 Ac, and corners with 1 Ac and 5 Pa (Pa–N–Pa 169 to 180°).", "The formation energy is relative to fcc Ac, tetragonal Pa, N₂ molecules and orthorhombic S₈.", "No moments survive from a start with parallel spins.", "The band gap is direct, at the zone-boundary point k = (0, 0, 1). Here k is in the reciprocal axes of the conventional cell."]}, "run_times": {"relaxation_and_ground_state": ["The learned potential PET-MAD, first guess at the structure, which DFT may not use (12 atoms): 16 s on 4 vCPUs (AMD EPYC).", "r²SCAN single point, 3 runs (12 atoms): from 7 s (25 k-points) to 50 s (49 k-points, spin-polarised) on 4 vCPUs (Intel Xeon), summing to 78 s.", "r²SCAN relaxation (12 atoms, 49 k-points, 8 steps): 1.7 min on 4 vCPUs (Intel Xeon).", "r²SCAN single point with band energies, 4 runs (12 atoms, 49 k-points): from 13 s (bands at 5 k-points) to 22 s (bands at 46 k-points) on 4 vCPUs (Intel Xeon), summing to 66 s.", "r²SCAN+SOC single point with band energies, 2 runs (12 atoms, 25 k-points): 28 s (bands at 9 k-points) and 1.8 min (with a search for the band edges over many further k-points) on 16 vCPUs.", "Together these used 54 vCPU-minutes."]}}